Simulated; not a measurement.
{"formula": "GaNb4Te6Se2", "space_group": "Imm2", "property": "electric field gradients and quadrupole couplings", "method": {"name": "r²SCAN+rVV10", "program": "dft", "known_error": "In our tests on 74 crystals, none a known magnet or with a U, 83 quadrupole couplings lay typically 10% from the measured ones, but small ones can be far off, and in four salts with nearly degenerate d orbitals Fe's Mössbauer splittings were mostly 1.6 to 3 times too large."}, "notes": ["The gradients are for atoms at rest. Vzz is the tensor's principal value of largest size. A coupling is the size of eQVzz/h, for the isotope's tabulated quadrupole moment Q (Stone, IAEA, INDC(NDS)-0833, 2021). A site's number counts its element's sites in the structure's order.", "Spin–orbit coupling is left out, which can move the gradients at and beside Te. In our tests it moved some heavy elements' by next to nothing, and Bi's in Bi₂Se₃ by over half.", "The gradients are those of the magnetic state, whose order, uneven filling of the orbitals or slight distortion can give a site a gradient or an asymmetry that the structure's symmetry forbids. Where it makes a site's atoms differ, the largest is given. An NQR line leaves out the hyperfine field of that order, which would split it.", "The remaining notes are on the crystal's structure and ground state.", "r²SCAN+rVV10 can choose the wrong magnetic order, or give one to a crystal that really has none."], "caution": "The crystal's structure or ground state is in some doubt; see the notes after the results.", "values": {"sites": {"Ga": {"Vzz_1e21_V_per_m2": -1.76, "asymmetry": 0.66, "Vzz_axis": "along b", "isotope": "69Ga", "quadrupole_coupling_size_MHz": 7.29, "highest_NQR_line_MHz": 3.9}, "Nb1": {"Vzz_1e21_V_per_m2": 3.6, "asymmetry": 0.7, "isotope": "93Nb", "quadrupole_coupling_size_MHz": 27.9, "highest_NQR_line_MHz": 4.45}, "Nb2": {"Vzz_1e21_V_per_m2": -5.14, "asymmetry": 0.37, "isotope": "93Nb", "quadrupole_coupling_size_MHz": 39.8, "highest_NQR_line_MHz": 6.55}, "Te1": {"Vzz_1e21_V_per_m2": 21.4, "asymmetry": 0.07}, "Te2": {"Vzz_1e21_V_per_m2": -4.96, "asymmetry": 0.1}, "Te3": {"Vzz_1e21_V_per_m2": 25.9, "asymmetry": 0.11}, "Se": {"Vzz_1e21_V_per_m2": -2.5, "asymmetry": 0.4}}}, "structure": {"cell": {"a": 7.748, "b": 7.928, "c": 11.022}, "sites": [["Ga", "2a", 0, 0, 0], ["Nb", "4c", 0.1863, 0, 0.4145], ["Nb", "4d", 0, 0.2121, 0.6073], ["Te", "4c", 0.2646, 0, 0.1466], ["Te", "4c", 0.2678, 0, 0.6575], ["Te", "4d", 0, 0.2787, 0.8757], ["Se", "4d", 0, 0.2621, 0.3819]], "relaxed_in": "r²SCAN+rVV10", "starting_structure": "a guess, made by putting other elements into another crystal's structure, and relaxing or resizing it with learned potentials"}, "ground_state": {"method": "r²SCAN+rVV10", "program": "dft", "energy_above_hull_meV_per_atom": 0, "magnetic_order": "ferromagnetic"}, "notes_on_the_results": {"notes": ["By Löwdin's projections, Ga's p orbital along the axis of Vzz holds 0.66 electrons, and the two across it 0.63 each on average. These counts move charge from anions to cations, so they compare only between sites with like neighbours, and to about 0.03 electron. In our tests an imbalance of under 0.2 electron followed the gradient poorly.", "The remaining notes are on the crystal's structure and ground state.", "In r²SCAN+rVV10, a gap as narrow as this crystal's is often half the real one, or less."]}, "run_times": {"this_property": ["r²SCAN+rVV10 single point with electric field gradients (13 atoms, 128 k-points, spin-polarised): 51 s on 16 vCPUs (AMD EPYC).", "r²SCAN+rVV10 single point (13 atoms, 128 k-points, spin-polarised): 65 s on 16 vCPUs (AMD EPYC).", "Together these used 31 vCPU-minutes."]}}